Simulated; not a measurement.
{"formula": "Fe2V(PO4)3", "space_group": "C2/c", "property": "altermagnetism and spin splitting", "method": {"name": "r²SCAN+U (U = 2.5 eV on Fe and 1 eV on V)", "program": "dft", "known_error": "Its classing of a given order agreed with a second analysis for all 137 antiferromagnets in our tests, and r²SCAN overstated the largest splitting by 40% in the one metal that we set against photoemission (Yang et al., arXiv:2405.12575)."}, "notes": ["These values belong to the calculated collinear order, which may well not be the real one, and another order would have others.", "In the calculated order, spins are opposed in all of the Fe–V pairs at 2.95 Å and in all of the Fe–Fe pairs at 4.17 Å. The real crystal's pattern can be another.", "The remaining notes are on the crystal's structure and ground state.", "The crystal's structure is within 0.1 Å of space group R-3c.", "In our tests on oxides, the gap in r²SCAN with a U missed measured ones by 0.5 eV on average, and was about as often too wide as too narrow.", "r²SCAN+U can choose the wrong magnetic order, or give one to a crystal that really has none.", "With a U, an order of the d orbitals can distort a crystal far more than it really does."], "caution": "The crystal's structure or ground state is in some doubt; see the notes after the results.", "structure": {"cell": {"a": 14.229, "b": 8.574, "c": 8.395, "beta": 123.54}, "sites": [["Fe", "8f", 0.1046, 0.25, 0.1485], ["V", "4c", 0.25, 0.25, 0], ["P", "4e", 0, 0.548, 0.25], ["P", "8f", 0.1499, 0.1002, 0.5477], ["O", "8f", 0.0343, 0.1405, 0.5032], ["O", "8f", 0.0553, 0.4491, 0.1752], ["O", "8f", 0.0955, 0.3438, 0.9043], ["O", "8f", 0.165, 0.1576, 0.393], ["O", "8f", 0.1747, 0.079, 0.0621], ["O", "8f", 0.2341, 0.1702, 0.7491]], "relaxed_in": "r²SCAN+U (U = 2.5 eV on Fe and 1 eV on V)", "starting_structure": "a calculated one from the Materials Project"}, "values": {"is_altermagnet": true, "largest_spin_moment_within_a_sphere_μB": 3.97, "wave_type": "d", "mean_splitting_in_the_top_1_eV_of_filled_states_eV": 0.014, "mean_splitting_in_the_bottom_1_eV_of_empty_states_eV": 0.007, "largest_splitting_in_those_filled_states_eV": 0.095, "is_clearly_below_other_sorts_of_order": false, "best_other_order_less_best_altermagnet_meV_per_magnetic_atom": 0.4}, "ground_state": {"method": "r²SCAN+U", "program": "dft", "energy_above_hull_meV_per_atom": 37, "magnetic_order": "antiferromagnetic", "kind_of_order_is_decided_in_this_method": false}, "notes_on_the_results": {"notes": ["It is an altermagnet, of d-wave type. No translation or inversion takes one spin's atoms to the other's, but a twofold rotation does. So the two spins' bands are split, with a sign that changes across two surfaces through Γ. Of the orders that were searched, the best that isn't an altermagnet lies within 0.5 meV per Fe or V atom of it, which is too close to rank. An order that alternates from cell to cell is no altermagnet. For each of the 5 distinct ways to double the cell, the one that is most like this order was also run, with no atom moved from this order's own relaxed structure. The lowest of those, which alternates across the (110) planes, lies 5.9 meV per Fe or V atom higher. The energy that is given for the best other order counts the lowest of the doubled cells too.", "The splittings leave out spin–orbit coupling, and are between each band and the same band of the other spin at its k-point. A mean splitting is over a mesh of 251 k-points that is skewed to keep off the planes where symmetry allows no splitting. The largest splitting found in the top 1 eV of the filled states is 0.095 eV, between −1.07 and −0.98 eV from the valence top, at a point near k = (0.6, 0.2, 0). Bands are paired in order of energy, which understates a splitting where they cross. Here k is in the reciprocal axes of the conventional cell.", "Its class and wave type belong to the distorted crystal, and can be others in space group R-3c, with which the relaxation began.", "The remaining notes are on the crystal's structure and ground state.", "The crystal's relaxation began in space group R-3c with 36 atoms in the primitive cell, and didn't keep that symmetry.", "The magnetic order is undecided, since the lowest states are too close to rank with confidence.", "The gap depends on the order: in r²SCAN+U and on the same k-points, another state, with a net moment of 2.0 μB per formula unit, has a gap that is 0.17 eV narrower."]}, "run_times": {"this_property": ["r²SCAN+U single point with band energies (36 atoms, 105 k-points, bands at 125 k-points, spin-polarised): 91 s on 16 vCPUs (AMD EPYC).", "r²SCAN+U single point, 6 runs (spin-polarised): from 34 s (36 atoms, 48 k-points) to 63 s (72 atoms, 24 k-points) on 16 vCPUs (AMD EPYC), summing to 5.4 min.", "Together these used 1.8 vCPU-hours."]}}